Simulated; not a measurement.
{"formula": "Cu12Zn5Ga2", "space_group": "C2/m", "property": "electric field gradients and quadrupole couplings", "method": {"name": "r²SCAN", "program": "dft", "known_error": "In our tests on 74 crystals, 83 quadrupole couplings of various elements lay typically 10% from the measured ones, and within 25% four times in five, though small ones can be far off."}, "notes": ["The gradients are for atoms at rest. Vzz is the tensor's principal value of largest size. A coupling is the size of eQVzz/h, for the isotope's tabulated quadrupole moment Q (Stone, IAEA, INDC(NDS)-0833, 2021). A site's number counts its element's sites in the structure's order."], "caution": "Some of these results are doubtful; see the notes after them.", "structure": {"cell": {"a": 12.532, "b": 8.244, "c": 4.727, "beta": 102.28}, "sites": [["Cu", "4i", 0.1432, 0, 0.4369], ["Cu", "4i", 0.4477, 0, 0.2081], ["Cu", "8j", 0.1016, 0.2524, 0.1048], ["Cu", "8j", 0.1999, 0.258, 0.7028], ["Zn", "2a", 0, 0, 0], ["Zn", "4i", 0.2284, 0, 0.9969], ["Zn", "4i", 0.3448, 0, 0.6137], ["Ga", "4h", 0, 0.2244, 0.5]], "relaxed_in": "r²SCAN", "starting_structure": "a calculated one from the Alexandria database"}, "values": {"sites": {"Cu1": {"Vzz_1e21_V_per_m2": 3.0, "asymmetry": 0.32, "Vzz_axis": "at 77° to its shortest bond (to Zn)", "isotope": "63Cu", "quadrupole_coupling_size_MHz": 16.0, "highest_NQR_line_MHz": 8.12}, "Cu2": {"Vzz_1e21_V_per_m2": 0.92, "asymmetry": 0.61, "Vzz_axis": "towards a neighbouring Zn", "isotope": "63Cu", "quadrupole_coupling_size_MHz": 4.9, "highest_NQR_line_MHz": 2.6}, "Cu3": {"Vzz_1e21_V_per_m2": 2.14, "asymmetry": 0.74, "Vzz_axis": "at 50° to its shortest bond (to Zn)", "isotope": "63Cu", "quadrupole_coupling_size_MHz": 11.4, "highest_NQR_line_MHz": 6.19}, "Cu4": {"Vzz_1e21_V_per_m2": -1.76, "asymmetry": 0.44, "Vzz_axis": "at 87° to its shortest bond (to Cu)", "isotope": "63Cu", "quadrupole_coupling_size_MHz": 9.37, "highest_NQR_line_MHz": 4.83}, "Zn1": {"Vzz_1e21_V_per_m2": 8.76, "asymmetry": 0.21, "isotope": "67Zn", "quadrupole_coupling_size_MHz": 25.9, "highest_NQR_line_MHz": 7.69}, "Zn2": {"Vzz_1e21_V_per_m2": 3.19, "asymmetry": 0.24, "isotope": "67Zn", "quadrupole_coupling_size_MHz": 9.4, "highest_NQR_line_MHz": 2.79}, "Zn3": {"Vzz_1e21_V_per_m2": 0.71, "asymmetry": 0.87, "isotope": "67Zn", "quadrupole_coupling_size_MHz": 2.1, "highest_NQR_line_MHz": 0.567}, "Ga": {"Vzz_1e21_V_per_m2": -5.33, "asymmetry": 0.46, "isotope": "69Ga", "quadrupole_coupling_size_MHz": 22.0, "highest_NQR_line_MHz": 11.4}}}, "ground_state": {"method": "r²SCAN", "program": "dft", "energy_above_hull_meV_per_atom": 51, "magnetic_order": "none"}, "notes_on_the_results": {"notes": ["At Cu2, a coarser mesh of k-points changes the gradient by 7%.", "By Löwdin's projections, Cu1's d orbitals hold 9.79 electrons, and dxy + dx²−y² − (dxz + dyz)/2 − dz² is −0.01, with z along the axis of Vzz; Cu3's d orbitals hold 9.79 electrons, and dxy + dx²−y² − (dxz + dyz)/2 − dz² is 0.00, with z along the axis of Vzz; Cu4's d orbitals hold 9.79 electrons, and dxy + dx²−y² − (dxz + dyz)/2 − dz² is −0.01, with z along the axis of Vzz. These counts move charge from anions to cations, so they compare only between sites with like neighbours, and to about 0.03 electron. A positive imbalance makes Vzz more positive, but uneven p orbitals, which aren't counted, often outweigh it.", "At Zn1, Zn2, Zn3 and Ga, a coarser mesh of k-points may change the gradient by up to a quarter, or by 0.04 × 10²¹ V/m² where it is small.", "Where the asymmetry is near 1, Vzz's sign and axis say little."]}, "run_times": {"this_property": ["r²SCAN single point with electric field gradients, 2 runs (19 atoms): 41 s (800 k-points) and 55 s (360 k-points) on 16 vCPUs.", "r²SCAN single point (19 atoms, 360 k-points): 1.9 min on 16 vCPUs (Intel Xeon).", "Together these used 57 vCPU-minutes."]}}